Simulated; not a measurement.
{"formula": "YCuAl3", "space_group": "I4mm", "property": "orbital make-up of the electronic states", "method": {"name": "r²SCAN, with Löwdin's projections of the states", "program": "our DFT code", "known_error": "In our tests on 61 crystals, our DFT code and VASP agreed within 0.05 eV on a centre and 1 point on a share nine times in ten, but another choice of orbitals often changes a share by 10 to 60% of itself, and typically moves a centre by 0.1 eV, or by 0.3 for an early metal's d and 0.7 for a metal's p."}, "notes": ["Our DFT code projects the states on free atoms' orbitals, made orthogonal by Löwdin's method, and our own script averages over energy, so counts and shares are approximate.", "A shell's centre is the mean energy of the middle 80% of its filled states, over all its element's atoms, and its marks are the means around their 10% and 90% points. Its count includes its share of the bonds, so a formally empty shell has one too.", "Energies are from the Fermi level, and states are counted down to −12 eV, or −17 for Y 4d and Al 3p. A shell may have gaps between its marks, so its centre is a mean and needn't be a level. Weight in a distant band can pull a mark far out, and the centre too.", "Densities of states are of both spins, and are converged to about 5%, except beside narrow peaks and in dips. Those at the Fermi level are averaged over about 0.1 eV, so beside a steep edge they take in its tail.", "The rest of the states lies in shells that aren't named, such as most elements' outer s, or in no orbital, as between the atoms. Most metals' empty p shells aren't projected on, so their neighbours' counts and shares take in part of that weight.", "The d shell of Y is wide enough to take in part of the neighbours' states, so its weight in the filled states and at the Fermi level can be too high."], "structure": {"cell": {"a": 4.116, "c": 10.662}, "sites": [["Y", "2a", 0, 0, 0], ["Cu", "2a", 0, 0, 0.3743], ["Al", "2a", 0, 0, 0.5934], ["Al", "4b", 0, 0.5, 0.2528]], "relaxed_in": "r²SCAN", "starting_structure": "a calculated one from the Alexandria database"}, "values": {"filled_shells": {"Y 4d": {"electrons_per_atom": 2.2, "centre_eV": -2.16, "lower_mark_eV": -5.8, "upper_mark_eV": -0.4}, "Cu 3d": {"electrons_per_atom": 9.7, "centre_eV": -3.92, "lower_mark_eV": -4.5, "upper_mark_eV": -3.0}, "Al 3p": {"electrons_per_atom": 2.3, "centre_eV": -3.27, "lower_mark_eV": -7.3, "upper_mark_eV": -0.8}}, "states_at_the_fermi_level_per_eV_per_atom": 0.25, "mean_states_per_eV_per_atom_in_ranges_from_the_fermi_level": {"−1.5 to 0 eV": 0.42, "−0.3 to 0 eV": 0.29, "0 to 0.3 eV": 0.21, "0 to 1.5 eV": 0.32}, "shares_at_the_fermi_level_percent": {"Al 3p": 44, "Y 4d": 39, "Cu 3d": 4, "the rest": 13}, "states_at_the_fermi_level_per_eV_per_atom_of_its_element": {"Y 4d": 0.48, "Cu 3d": 0.053, "Al 3p": 0.18}}, "ground_state": {"method": "r²SCAN", "program": "our DFT code", "energy_above_hull_meV_per_atom": 0, "magnetic_order": "none"}, "repeats": [{"of": "the analysis of the shells", "report": ["Our own script projected VASP's r²SCAN states of our DFT code's structure on free atoms' orbitals, made orthogonal by Löwdin's method, so counts and shares are approximate.", "Filled states per atom, of the shells that this analysis covers, with their centre, and in brackets their mean energies around the 10% and the 90% mark: Y 4d, 2.3 electrons at −2.18 eV (−5.86 to −0.38); Cu 3d, 9.7 electrons at −3.94 eV (−4.53 to −3.05); Al 3p, 2.3 electrons at −3.25 eV (−7.24 to −0.81).", "Energies are from the Fermi level, and states are counted down to −12 eV, or −17 for Y 4d and Al 3p. A shell may have gaps between its marks, and a little weight in a distant band can pull either one far out. The d shell of Y is wide enough to take in part of its neighbours' states, so its count can be too high."]}, {"of": "the analysis of the Fermi level", "report": ["Our own script projected VASP's r²SCAN states of our DFT code's structure on free atoms' orbitals, made orthogonal by Löwdin's method, so counts and shares are approximate.", "States at the Fermi level, per eV and per atom of each element: Y 4d 0.491, Cu 3d 0.054 and Al 3p 0.189. So the states there are 39% Y 4d, 4% Cu 3d, 45% Al 3p and 12% in other orbitals. The d shell of Y is wide enough to take in part of its neighbours' states, so its share can be too high.", "All the states, of both spins, per eV and atom: 0.254 at the Fermi level. Below it they average 0.294 over 0.3 eV and 0.419 over 1.5 eV, and above it 0.208 and 0.316.", "Within 1.5 eV of the Fermi level, and averaged over about 0.1 eV, that density is highest (0.61) at the lower end of that range. It is lowest (0.16) at +0.40 eV."]}], "notes_on_the_results": {"notes": ["Within 1.5 eV of the Fermi level the density of states, per eV and atom and averaged over about 0.1 eV, is highest (0.61) at the lower end of that range. Within 1.5 eV of the Fermi level it is lowest (0.16) at +0.40 eV."]}, "run_times": {"this_property": ["Our DFT code, r²SCAN single point with density of states (5 atoms, 9×9×9 k-mesh, 17×17×17 k-mesh for the density of states): 37 s on 4 vCPUs (AMD EPYC)."]}}